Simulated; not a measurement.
{"formula": "Ba5Ge2N6", "space_group": "C2/c", "property": "band gap", "method": {"name": "HSE06, without phonons or spin–orbit coupling, but for the values that name the coupling", "program": "dft", "known_error": "In our tests on 150 semiconductors to which it gave 1 to 4 eV, HSE06 missed the measured gap by 0.3 eV on average, and was up to about 1 eV too narrow in ionic ones."}, "notes": ["HSE06's band edges were sought on its k-mesh, at points where the ground state's bands lie at or near their edges, and where its own levels pointed to a narrower gap. So a place that symmetry doesn't fix is usually taken from those bands, and is only rough.", "Coordinates of k are in the reciprocal axes of the conventional cell."], "structure": {"cell": {"a": 10.649, "b": 7.02, "c": 14.287, "beta": 99.68}, "sites": [["Ba", "4e", 0, 0.1121, 0.25], ["Ba", "8f", 0.0532, 0.231, 0.993], ["Ba", "8f", 0.1561, 0.4275, 0.7117], ["Ge", "8f", 0.2248, 0.3672, 0.4248], ["N", "8f", 0.063, 0.4536, 0.3753], ["N", "8f", 0.1494, 0.0616, 0.6469], ["N", "8f", 0.214, 0.0881, 0.4426]], "relaxed_in": "r²SCAN", "starting_structure": "a calculated one from the Materials Project"}, "values": {"band_gap_eV": 2.27, "gap_type": "indirect, but nearly direct", "valence_top_at": "near k = (0.13, 0, −0.37)", "conduction_bottom_at": "Γ", "least_direct_gap_eV": 2.28, "least_direct_gap_at": "Γ", "band_gap_with_spin_orbit_eV": 2.26}, "ground_state": {"method": "r²SCAN", "program": "dft", "energy_above_hull_meV_per_atom": 7, "band_gap_eV": 1.64, "magnetic_order": "none"}, "notes_on_the_results": {"notes": ["At their nearest, the two edges' k-points lie 0.17 Å⁻¹ apart.", "The gap with spin–orbit coupling is HSE06's, less the 0.01 eV that the coupling takes from the gap in r²SCAN on this structure."]}, "run_times": {"this_property": ["HSE06 single point with band energies (26 atoms, 30 k-points, bands at 6 k-points): 23 s on 32 vCPUs (AMD EPYC).", "r²SCAN+SOC single point with band energies (26 atoms, 24 k-points, with a search for the band edges over many further k-points): 30 s on 16 vCPUs (AMD EPYC).", "Together these used 20 vCPU-minutes.", "Of these, the runs added for a study of the band edges with spin–orbit coupling (methods run: r²SCAN+SOC) used 8.0 vCPU-minutes.", "A calculation may also rest on runs that weren't added for it."]}}